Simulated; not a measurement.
{"formula": "GdIrIn", "space_group": "P-62m", "property": "orbital make-up of the electronic states", "method": {"name": "r²SCAN, with Löwdin's projections of the states", "program": "our DFT code", "known_error": "In our tests on 61 crystals, our DFT code and VASP agreed within 0.05 eV on a centre and 1 point on a share nine times in ten, but another choice of orbitals often changes a share by 10 to 60% of itself, and typically moves a centre by 0.1 eV, or by 0.3 for an early metal's d and 0.7 for a metal's p."}, "notes": ["Our DFT code projects the states on free atoms' orbitals, made orthogonal by Löwdin's method, and our own script averages over energy, so counts and shares are approximate.", "A shell's centre is the mean energy of the middle 80% of its filled states, over all its element's atoms, and its marks are the means around their 10% and 90% points. Its count includes its share of the bonds, so a formally empty shell has one too.", "r²SCAN puts Gd's filled 4f states about 3 eV too high, and its empty ones too low.", "Energies are from the Fermi level, and states are counted down to −12 eV, or −17 for Gd 5d, In 5s and In 5p. A shell may have gaps between its marks, so its centre is a mean and needn't be a level. Weight in a distant band can pull a mark far out, and the centre too.", "Densities of states are of both spins, and are converged to about 5%, except beside narrow peaks and in dips. Those at the Fermi level are averaged over about 0.1 eV, so beside a steep edge they take in its tail.", "The rest of the states lies in shells that aren't named, such as most elements' outer s, or in no orbital, as between the atoms. Most metals' empty p shells aren't projected on, so their neighbours' counts and shares take in part of that weight.", "The d shell of Gd is wide enough to take in part of the neighbours' states, so its weight in the filled states and at the Fermi level can be too high.", "These states are calculated without spin–orbit coupling, which would split Gd 4f, In 5p and Ir 5d.", "The remaining notes are on the crystal's structure and ground state.", "A non-collinear magnetic order, of which none was calculated, may be lower.", "r²SCAN can choose the wrong magnetic order in a metal."], "caution": "The crystal's structure or ground state is in some doubt; see the notes after the results.", "structure": {"cell": {"a": 7.487, "c": 3.995}, "sites": [["Gd", "3f", 0.4082, 0, 0], ["Ir", "1a", 0, 0, 0], ["Ir", "2d", "1/3", "2/3", 0.5], ["In", "3g", 0.7461, 0, 0.5]], "relaxed_in": "r²SCAN", "starting_structure": "a calculated one from the Materials Project"}, "values": {"filled_shells": {"Gd 5d": {"electrons_per_atom": 2.1, "centre_eV": -2.63, "lower_mark_eV": -5.6, "upper_mark_eV": -0.4}, "Gd 4f": {"electrons_per_atom": 7.1, "centre_eV": -5.06, "lower_mark_eV": -5.1, "upper_mark_eV": -5.0}, "Ir 5d": {"electrons_per_atom": 8.2, "centre_eV": -2.3, "lower_mark_eV": -3.6, "upper_mark_eV": -1.2}, "In 5s": {"electrons_per_atom": 1.1, "centre_eV": -6.04, "lower_mark_eV": -8.1, "upper_mark_eV": -2.0}, "In 5p": {"electrons_per_atom": 2.0, "centre_eV": -2.92, "lower_mark_eV": -5.9, "upper_mark_eV": -0.4}}, "states_at_the_fermi_level_per_eV_per_atom": 0.65, "mean_states_per_eV_per_atom_in_ranges_from_the_fermi_level": {"−1.5 to 0 eV": 0.6, "−0.3 to 0 eV": 0.62, "0 to 0.3 eV": 0.63, "0 to 1.5 eV": 0.52}, "shares_at_the_fermi_level_percent": {"Gd 5d": 33, "In 5p": 29, "Ir 5d": 24, "In 5s": 2, "Gd 4f": 2, "the rest": 9}, "states_at_the_fermi_level_per_eV_per_atom_of_its_element": {"Gd 5d": 0.64, "Gd 4f": 0.045, "Ir 5d": 0.47, "In 5s": 0.049, "In 5p": 0.58}}, "ground_state": {"method": "r²SCAN", "program": "our DFT code", "energy_above_hull_meV_per_atom": 0, "magnetic_order": "antiferromagnetic", "kind_of_order_is_decided_in_this_method": false}, "notes_on_the_results": {"notes": ["Within 1.5 eV of the Fermi level the density of states, per eV and atom and averaged over about 0.1 eV, is highest (1.15) at −1.35 eV. Within 1.5 eV of the Fermi level it is lowest (0.22) at the upper end of that range.", "The remaining notes are on the crystal's structure and ground state.", "The magnetic order is undecided, since the lowest states are too close to rank with confidence."]}, "run_times": {"this_property": ["Our DFT code, r²SCAN single point with density of states (18 atoms, 6×6×6 k-mesh, 10×10×10 k-mesh for the density of states, spin-polarised): 4.0 min on 16 vCPUs (AMD EPYC)."]}}